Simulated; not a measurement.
{"formula": "Zr3N4", "space_group": "I-43d", "property": "point defect", "of": {"defect": "C on N's site"}, "method": {"name": "r²SCAN supercell at one k-point, searched from several starting structures in PBEsol, corrected for its size, and set against HSE06's band edges", "program": "VASP 6.6.1, with our DFT code for the band edges and the permittivity, and pydefect 0.10.1 for the correction", "known_error": "Twenty-four acceptors' levels were 0.26 eV from measured ones on average, and mostly too deep; formation energies were 0.5 eV off for Schottky and Frenkel pairs, nearly all in halides, and a like calculation of neutral oxygen vacancies was 0.8 eV off."}, "notes": ["Charges from +1 to −1 were calculated, in a supercell of 56 atoms whose images lie 9.6 Å apart. There, at one mean-value k-point, away from Γ, VASP relaxed seven defect structures with PBEsol, and then, with r²SCAN, the best at each charge that the defect held. A relaxation stops, often at its first step in the second functional, once it is predicted to gain under 4 meV more in the first or 8 meV in the second, and that gain is counted. One that runs out of steps may have up to 50 meV left. The size correction (after Kumagai and Oba) uses a static permittivity of 44.", "Only the nearest neighbours are listed, so longer bonds may be left out.", "The remaining notes are on the crystal's structure and ground state.", "The measured crystal that matches it was made under high pressure, and may be only metastable at normal pressure.", "A real form can lie above another if it is made at high pressure or temperature. DFT can also misrank two forms, as r²SCAN puts rutile above anatase, and hcp Co above bcc."], "caution": "Some of these results are doubtful; see the notes after them.", "structure": {"cell": {"a": 6.776}, "sites": [["Zr", "12a", 0.375, 0, 0.25], ["N", "16c", 0.0647, 0.0647, 0.0647]], "relaxed_in": "r²SCAN", "starting_structure": "a measured one from the Crystallography Open Database"}, "values": {"host_band_gap_eV": 1.56, "stable_charges": [1, -1], "transition_levels": [{"charges": "+1/-1", "above_valence_band_eV": 0.75, "below_conduction_band_eV": 0.81}], "formation_energy_with_fermi_level_at_valence_band_top_eV": {"+1": 3.28, "0": 4.76, "-1": 4.78}, "formation_energy_with_fermi_level_in_mid_gap_eV": 4.0, "growth_for_these_energies": {"chemical_potentials_from_elements_at_0_K_eV": {"C": -0.68, "N": 0.0}, "in_equilibrium_with": ["the phases into which the crystal would decompose, in its place", "solid Zr₄N₅ from OQMD", "solid Zr₂(CN₂)N₂ from our own calculations"]}}, "ground_state": {"method": "r²SCAN", "program": "our DFT code", "energy_above_hull_meV_per_atom": 61, "magnetic_order": "none"}, "notes_on_the_results": {"notes": ["Aligned by the mean electrostatic potential, HSE06's valence-band top lies 0.44 eV below r²SCAN's, and its conduction-band bottom 0.12 eV above r²SCAN's, whose gap is 1.01 eV with the supercell's settings. Unless it is said below, a deep level stays put while those edges move, so its depth changes by that edge's shift.", "The level (+1/−1) takes more than one electron at once (negative U), and there the charge 0 lies 0.73 eV higher.", "At a charge of −1, it has 6 Zr at 2.24 to 2.44 Å and 3 N at 2.65 Å, where N had 6 Zr at 2.22 to 2.49 Å and 3 N at 2.66 Å. At a charge of +1, it has 3 N at 1.54 to 2.85 Å and 4 Zr at 2.23 to 2.39 Å, where N had 6 Zr at 2.22 to 2.49 Å and 3 N at 2.66 Å (of which 2 Zr are now 2.62 to 2.69 Å away), and lies 0.4 Å off the site.", "By these energies the crystal can't form from N₂ at 1000 K and 1 bar (−1.03 eV for N), so, of the growths that its competing phases allow, the one that needs the least of that gas is taken, whether or not it is the best. These energies put the crystal 32 meV per atom above its competing phases of other formulas, so it is taken as level with them, which narrows the chemical potentials' range or fixes them.", "The remaining notes are on the crystal's structure and ground state.", "The crystal lies 61 meV per atom above another structure of this formula, one from the Materials Project in space group Pnma.", "At its size, the gap in r²SCAN is typically 20 to 40% too narrow, by our tests, and can be under half the real one."]}, "run_times": {"this_property": ["Our DFT code, r²SCAN single point (14 atoms, 4×4×4 k-mesh): 8 s on 4 vCPUs (AMD EPYC).", "Our DFT code, HSE06 single point with band energies (14 atoms, 5×5×5 k-mesh, bands at 1 k-point): 42 s on 16 vCPUs (AMD EPYC).", "Our DFT code, r²SCAN single point with band energies (14 atoms, 5×5×5 k-mesh, bands at 4 k-points): 7 s on 4 vCPUs (AMD EPYC).", "Our DFT code, r²SCAN DFPT Γ-point phonons, permittivity and Born charges with their ground state (14 atoms, 6×6×6 k-mesh, further k-points of its own for the field's response): 42 s on 16 vCPUs (AMD EPYC).", "pydefect, finite-size charge corrections, 6 runs: 2 to 4 s each on 4 vCPUs, summing to 16 s.", "Its runs, timed or not, include those on the perfect crystal, and any on an element, but not those behind its hull of competing phases."]}}